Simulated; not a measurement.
{"property": "formation energy and charge levels of a defect in a 2D semiconductor or insulator", "host": "monolayer WSe₂ (2H)", "formula": "WSe2", "defect": "Sc on a site of W beside a vacancy on a site of Se", "symbol": "Sc_W–v_Se", "series": ["Atoms on a site of W, beside a vacancy on a site of Se, in monolayer WSe₂, with what is put in changing", "Monolayers with Sc on the site of a cation beside a vacancy on the site of an anion, with the host changing"], "method": "Plane-wave PAW DFT in our DFT code, on a free-standing monolayer that repeats only in its plane, with no symmetry and no vibrations. r²SCAN+rVV10 made 66 rough relaxations in a cell of 48 sites at one k-point, from different sites, remade bonds, random moves and net spins, and from the lowest neutral shapes among 120 relaxations in a learned potential. The search had no starts from the learned potential PET-MAD. In 3,051 other cases its starts gave a neutral form over 0.1 eV (4% of a typical gap) below the other first starts' in 1.0%, and such a form of another defect in 2.4%. That test covered only neutral states. r²SCAN+rVV10 relaxed the lowest few at each charge in the main cell of 108 sites at Γ, and HSE06, which has no dispersion here, relaxed the lowest few of those, and each charge's shape at the next. r²SCAN+rVV10 also tried HSE06's lowest. rev-vdW-DF2 relaxed only r²SCAN+rVV10's lowest, or failing that HSE06's. Each of these three functionals has its own lattice, which is held. Forces were brought under 0.025 eV/Å. The charges from −2 to +2 were tried. The screened hybrid is a single point on HSE06's structure. It is r²SCAN with a share of exact exchange that follows the sheet's calculated screening, from 6% at short range to 100% at long range. Spin–orbit coupling is only in the values that name it, which are single points with any moment along the normal. Each listed charge's lowest state in the main cell was tested by our DFT code's search for lower electronic states. A charged cell is corrected to a lone defect by our own form of the dielectric-slab correction (after Komsa and others, Phys. Rev. X 4, 031044), with r²SCAN+rVV10's static polarisabilities and the far atoms' potentials.", "lab_check_and_known_error": "This kind missed its lab check for levels, sites and ionisation energies, and passed it for the type of doping. The levels were measured by tunnelling in Mo and W dichalcogenides on substrates, while these sheets are free, and are themselves uncertain by 0.1 to 0.35 eV. With spin–orbit shifts added, HSE06's one-electron levels missed 21 measured depths by 0.30 eV on average (14% of the gap, against a mark of 10%), mostly by being shallower, and ordered 87% of clearly different pairs rightly. Its charge transition levels missed 12 by 0.29 eV (15%), the screened hybrid's by 0.27 (14%), and both ordered only 55% rightly. HSE06 had the measured type of doping in 24 of 26 cases, and the site, shape or spin in 10 of 14, some of them measured on thicker crystals, and two hosts' ionisation energies missed by 3% on average. Before doubtful measurements were set aside those were 25 of 29, 10 of 15 and, for three hosts, 6%. No formation energy was checked against a measurement. In r²SCAN+rVV10, and mostly in Mo and W dichalcogenides, a cell about twice as large moved formation energies and levels by 0.02 eV on average (under 1% of the mean energy or gap), though a shallow carrier's can move by 0.2. In that functional VASP repeated 49 formation energies to 0.02 eV on average (0.7% of their mean size), and 99 levels to under 0.01 eV (0.3% of the gap). In 59 cases from across this kind, a search with three times the starts found an HSE06 state that was over 0.1 eV lower (4% of a typical gap) at 10 of 195 charges, by up to 0.85 eV, though at none in a Mo or W dichalcogenide.", "definitions": "A defect counts as named while its guests stay near their sites and no other atom leaves its own by most of a bond. Other defects of the same atoms, such as swaps, weren't searched in full. Charge transition levels are thermodynamic, between the lowest shapes and spins found at each charge, and include the weakly screened energy of charging a sheet in vacuum. Of the band gaps, only the screened hybrid's and G₀W₀'s have that energy too, so a level just beyond another method's edge (a negative depth) can be inside a free sheet's gap. The screened hybrid's depths can be a few tenths of an eV too large, as its gap is mostly wider than G₀W₀'s and lacks spin–orbit coupling. A substrate or a dielectric would narrow the gap, and make donors and acceptors shallower. A carrier spreads over the cell if its mean weight on the outer half of the atoms is over 60% of that on all. A charge that is only such a carrier isn't counted, and a method that doesn't hold a charge has no value for its levels. A defect that is positive at mid-gap acts as a donor, and one that is negative as an acceptor, while a neutral one may still be a deep trap. There two charges are given where a level lies within 0.1 eV, and a neutral defect's spread carrier counts as given up. The screening length is 2π times the in-plane polarisability. One-electron levels are Kohn–Sham eigenvalues above that method's valence band, aligned by the far atoms with no charge correction. They're among the ten bands on either side of the last filled one, less those that spread over the cell. Without spin or spin–orbit coupling each holds two electrons. HSE06's solid reservoirs have r²SCAN+rVV10's cells, which are scaled to its own minimum unless they hold layers, chains or molecules. In a limit that is rich in one of the host's elements, the monolayer sets the other's, and no further compound is considered. A method in which the monolayer is unstable against its elements has no such limits. Heights count from the bent sheet, and nearest atoms are in Å from the defect's middle, with z along the normal. Moments are Hirshfeld's. A small v is a vacancy.", "notes": ["Sc_W–v_Se(+1) is counted, in r²SCAN+rVV10 and the runs that start from it, with a net spin of 2 μB (but nearer 0 with spin–orbit coupling, where it's free).", "Sc_W–v_Se(+1) has another spin within 0.05 eV in HSE06, so its spin is undecided.", "Sc_W–v_Se(0) has another spin within 0.05 eV in HSE06, so its spin is undecided.", "Sc_W–v_Se(0) ended with other moments in r²SCAN+rVV10 with spin–orbit coupling than it started with.", "Sc_W–v_Se(-1) has another spin within 0.05 eV in HSE06, so its spin is undecided.", "In HSE06 the level to the charge +2 lies well inside the valence band, and isn't listed.", "The charge -3 wasn't tried, and may be stable too."], "host_values": {"lattice_constants_Å": {"HSE06": [3.287], "r²SCAN+rVV10": [3.299], "rev-vdW-DF2": [3.304]}, "bonds_in_HSE06_Å": {"W–Se": [2.52]}, "band_gap_eV": {"HSE06": 2.08, "screened hybrid": 2.58, "r²SCAN+rVV10": 1.7, "rev-vdW-DF2": 1.6, "r²SCAN+rVV10 with spin–orbit coupling": 1.41, "G₀W₀ from r²SCAN, on HSE06's structure": 2.35}, "valence_band_from_the_vacuum_eV": {"HSE06": -5.47, "screened hybrid": -5.77, "r²SCAN+rVV10": -5.34, "rev-vdW-DF2": -5.31, "r²SCAN+rVV10 with spin–orbit coupling": -5.09}, "static_screening_length_in_r²SCAN+rVV10_Å": 44.1, "formation_energy_eV_per_formula_unit": {"HSE06": -1.94, "r²SCAN+rVV10": -1.62, "rev-vdW-DF2": -1.48}}, "formation_energy_when_neutral_eV": {"from hcp Sc, bcc W and solid Se (P3_121)": {"HSE06": 2.2, "r²SCAN+rVV10": 1.88, "rev-vdW-DF2": 1.98}, "on the two limits": "They are lower bounds, since a guest's own compounds with the host's elements may form first, which can raise them by several eV.", "W-rich, with Sc from hcp Sc": {"HSE06": 1.22, "r²SCAN+rVV10": 1.07, "rev-vdW-DF2": 1.24}, "Se-rich, with Sc from hcp Sc": {"HSE06": 0.25, "r²SCAN+rVV10": 0.26, "rev-vdW-DF2": 0.5}}, "energy_to_part_it_into_its_two_neutral_defects_eV": {"HSE06": 0.36, "r²SCAN+rVV10": 0.31, "rev-vdW-DF2": 0.29}, "charge_with_the_Fermi_level_at_mid_gap": {"HSE06": "-1", "screened hybrid": "-1", "r²SCAN+rVV10": "-1", "rev-vdW-DF2": "-1"}, "charges_stable_within_the_gap": {"HSE06": [0, -1, -2], "screened hybrid": [1, 0, -1, -2]}, "charge_transition_levels": [{"transition": "(+1/0)", "caution": "Some of these results are doubtful; see the notes after them.", "from_the_vacuum_eV": {"HSE06": -5.55, "screened hybrid": -5.59, "r²SCAN+rVV10": -5.55, "rev-vdW-DF2": -5.53, "r²SCAN+rVV10 with spin–orbit coupling": -5.43}, "above_the_valence_band_eV": {"HSE06": -0.07, "screened hybrid": 0.18, "r²SCAN+rVV10": -0.21, "rev-vdW-DF2": -0.22, "r²SCAN+rVV10 with spin–orbit coupling": -0.34}, "below_the_conduction_band_eV": {"HSE06": 2.15, "screened hybrid": 2.4, "r²SCAN+rVV10": 1.91, "rev-vdW-DF2": 1.82, "r²SCAN+rVV10 with spin–orbit coupling": 1.76}, "notes_on_the_results": {"caution": ["At the charge +1, r²SCAN+rVV10 has another shape or spin than HSE06, and rev-vdW-DF2 starts from that."]}}, {"transition": "(0/-1)", "from_the_vacuum_eV": {"HSE06": -4.64, "screened hybrid": -4.66, "r²SCAN+rVV10": -4.66, "rev-vdW-DF2": -4.71, "r²SCAN+rVV10 with spin–orbit coupling": -4.59}, "above_the_valence_band_eV": {"HSE06": 0.83, "screened hybrid": 1.1, "r²SCAN+rVV10": 0.69, "rev-vdW-DF2": 0.6, "r²SCAN+rVV10 with spin–orbit coupling": 0.49}, "below_the_conduction_band_eV": {"HSE06": 1.25, "screened hybrid": 1.47, "r²SCAN+rVV10": 1.01, "rev-vdW-DF2": 0.99, "r²SCAN+rVV10 with spin–orbit coupling": 0.92}}, {"transition": "(-1/-2)", "from_the_vacuum_eV": {"HSE06": -3.67, "screened hybrid": -3.69, "r²SCAN+rVV10": -3.69, "rev-vdW-DF2": -3.78, "r²SCAN+rVV10 with spin–orbit coupling": -3.65}, "above_the_valence_band_eV": {"HSE06": 1.8, "screened hybrid": 2.07, "r²SCAN+rVV10": 1.65, "rev-vdW-DF2": 1.54, "r²SCAN+rVV10 with spin–orbit coupling": 1.43}, "below_the_conduction_band_eV": {"HSE06": 0.27, "screened hybrid": 0.5, "r²SCAN+rVV10": 0.05, "rev-vdW-DF2": 0.06, "r²SCAN+rVV10 with spin–orbit coupling": -0.02}}], "agreement_of_the_methods": "HSE06, r²SCAN+rVV10 and rev-vdW-DF2 agree on the sign of the formation energy from the elements, and span 0.32 eV, or 15% of the largest. HSE06, screened hybrid, r²SCAN+rVV10 and rev-vdW-DF2 agree on its charge at mid-gap. From the vacuum, the 4 functionals' (+1/0) levels span 0.06 eV, or 3% of HSE06's gap. From the vacuum, the 4 functionals' (0/-1) levels span 0.07 eV, or 3% of HSE06's gap. From the vacuum, the 4 functionals' (-1/-2) levels span 0.11 eV, or 5% of HSE06's gap.", "states": [{"charge": 1, "method": "HSE06", "net_spin_μB": 4, "structure": "One Sc lies on a site of W, with 5 Se at 2.60 (×4) and 2.63 Å and 6 W at 3.36 (×4) and 3.44 (×2) Å. A site of Se is empty, and around it W–W is 3.28 Å, against 3.29 Å in the perfect sheet. The two sites are 2.52 Å apart.", "largest_moments_μB": ["W 0.77", "W 0.77", "Sc 0.35", "W 0.34", "W 0.34", "W 0.22", "W 0.22"], "Bader_charges_e": ["Sc +1.67"], "one_electron_levels_in_the_gap_eV": {"HSE06": ["1.20: up, empty, 68% on W, 29% on Se", "1.74 (×2): up, empty, 62% on W, 33% on Se, 6% on Sc", "0.52: down, empty, 67% on W, 28% on Se, 6% on Sc", "0.76 (×2): down, empty, 62% on W, 30% on Se, 8% on Sc", "0.99: down, empty, 52% on W, 35% on Se, 13% on Sc", "1.88: down, empty, 70% on W, 28% on Se"], "r²SCAN+rVV10 with spin–orbit coupling": ["0.13 (×2): empty", "0.17: empty", "0.21: empty", "1.07: empty", "1.11: empty", "1.38: empty"]}, "charge_correction_eV": 0.71, "nearest_atoms": ["Sc 0.00 -0.96 -0.05", "Se -1.72 -1.91 1.65", "Se 1.72 -1.91 1.65", "Se 1.74 -1.96 -1.71", "Se -1.74 -1.95 -1.71", "Se 0.00 1.06 -1.74", "W 1.64 2.06 -0.16", "W -1.64 2.06 -0.16", "Se 3.17 0.97 1.56", "Se -3.17 0.97 1.56", "Se -1.60 3.80 1.61", "Se 1.60 3.80 1.62", "W 3.36 -0.97 -0.04", "W -3.36 -0.97 -0.04", "W 1.72 -3.84 -0.01", "W -1.72 -3.84 -0.01"], "next_states_found": [{"higher_by_eV": {"HSE06": 0.0}, "net_spin_μB": 2, "structure": "One Sc lies on a site of W, with 5 Se at 2.61 Å and 6 W at 3.36 (×3), 3.38 and 3.42 (×2) Å. A site of Se is empty, and around it W–W is 3.29 Å, against 3.29 Å in the perfect sheet. The two sites are 2.52 Å apart."}, {"higher_by_eV": {"HSE06": 0.06}, "net_spin_μB": 0, "structure": "One Sc lies 0.09 Å along the normal and 0.22 Å sideways from a site of W, with 5 Se at 2.56 (×4) and 2.63 Å and 6 W at 3.15 (×2), 3.37 (×2) and 3.65 (×2) Å. A site of Se is empty, and around it W–W is 3.16 Å, against 3.29 Å in the perfect sheet. The two sites are 2.52 Å apart."}]}, {"charge": 0, "method": "HSE06", "net_spin_μB": 3, "structure": "One Sc lies 0.05 Å along the normal and 0.09 Å sideways from a site of W, with 5 Se at 2.61 (×2), 2.63 (×2) and 2.65 Å and 6 W at 3.27 (×2), 3.35 (×2) and 3.45 (×2) Å. A site of Se is empty, and around it W–W is 3.08 Å, against 3.29 Å in the perfect sheet. The two sites are 2.52 Å apart.", "largest_moments_μB": ["W 0.38", "W 0.38", "W 0.35", "W 0.35", "Sc 0.33", "W 0.26", "W 0.26"], "Bader_charges_e": ["Sc +1.66"], "one_electron_levels_in_the_gap_eV": {"HSE06": ["1.79: up, empty, 76% on W, 23% on Se", "1.91 (×2): up, empty, 58% on W, 36% on Se, 6% on Sc", "0.75: down, empty, 61% on W, 31% on Se, 8% on Sc", "0.89: down, empty, 60% on W, 30% on Se, 10% on Sc", "1.04: down, empty, 52% on W, 35% on Se, 13% on Sc", "2.02: down, empty, 75% on W, 23% on Se"], "r²SCAN+rVV10 with spin–orbit coupling": ["0.26: empty", "0.30: empty", "0.39: empty", "1.24: empty", "1.32: empty"]}, "nearest_atoms": ["Sc 0.00 -0.90 -0.01", "Se -1.72 -1.96 1.66", "Se 1.72 -1.96 1.66", "Se -1.71 -2.00 -1.68", "Se 1.71 -2.00 -1.68", "W -1.54 1.98 -0.20", "W 1.54 1.98 -0.20", "Se 0.00 0.98 -1.87", "Se 3.11 0.93 1.54", "Se -3.11 0.93 1.54", "Se -1.57 3.73 1.58", "Se 1.57 3.73 1.58", "W 3.35 -1.02 -0.04", "W -3.35 -1.02 -0.04", "W 1.72 -3.89 0.00", "W -1.72 -3.89 0.00"], "next_states_found": [{"higher_by_eV": {"HSE06": 0.0}, "net_spin_μB": 1, "structure": "One Sc lies 0.12 Å sideways from a site of W, with 5 Se at 2.63 (×3) and 2.64 (×2) Å and 6 W at 3.25 (×2), 3.35 (×2) and 3.47 (×2) Å. A site of Se is empty, and around it W–W is 3.10 Å, against 3.29 Å in the perfect sheet. The two sites are 2.52 Å apart. Its moments are opposed (a broken-symmetry state), so this isn't a true gap between multiplets."}]}, {"charge": -1, "method": "HSE06", "net_spin_μB": 2, "structure": "One Sc lies on a site of W, with 5 Se at 2.60 (×4) and 2.65 Å and 6 W at 3.33 (×4) and 3.35 (×2) Å. A site of Se is empty, and around it W–W is 3.05 Å, against 3.29 Å in the perfect sheet. The two sites are 2.52 Å apart.", "largest_moments_μB": ["W 0.40", "W 0.40", "Sc 0.24", "W 0.21", "W 0.21", "Se 0.11"], "Bader_charges_e": ["Sc +1.65"], "one_electron_levels_in_the_gap_eV": {"HSE06": ["0.07: up, filled, 56% on W, 35% on Se, 9% on Sc", "0.17: up, filled, 64% on W, 31% on Se, 6% on Sc", "0.22: up, filled, 59% on W, 32% on Se, 9% on Sc", "1.92: up, empty, 75% on W, 24% on Se", "1.98: up, empty, 53% on W, 39% on Se, 8% on Sc", "0.01: down, filled, 68% on W, 28% on Se", "0.25: down, filled, 64% on W, 30% on Se, 6% on Sc", "1.06 (×2): down, empty, 55% on W, 34% on Se, 10% on Sc"], "r²SCAN+rVV10 with spin–orbit coupling": ["0.00: filled", "0.06: filled", "0.46: empty", "0.50: empty", "1.30: empty"]}, "charge_correction_eV": 0.76, "nearest_atoms": ["Sc 0.00 -0.93 -0.09", "Se 1.69 -1.91 1.63", "Se -1.69 -1.91 1.63", "Se 1.72 -1.97 -1.73", "Se -1.72 -1.97 -1.73", "W 1.53 2.02 -0.20", "W -1.53 2.01 -0.20", "Se 0.00 1.02 -1.88", "Se 3.10 0.95 1.52", "Se -3.10 0.95 1.52", "Se -1.57 3.76 1.58", "Se 1.56 3.76 1.58", "W 1.64 -3.85 -0.02", "W -1.64 -3.85 -0.02", "W 3.33 -1.00 -0.06", "W -3.33 -1.00 -0.06"], "next_states_found": [{"higher_by_eV": {"HSE06": 0.0}, "net_spin_μB": 0, "structure": "One Sc lies 0.06 Å sideways from a site of W, with 5 Se at 2.60 (×4) and 2.65 Å and 6 W at 3.30 (×2), 3.34 (×2) and 3.37 (×2) Å. A site of Se is empty, and around it W–W is 3.07 Å, against 3.29 Å in the perfect sheet. The two sites are 2.52 Å apart. Its moments are opposed (a broken-symmetry state), so this isn't a true gap between multiplets."}, {"higher_by_eV": {"HSE06": 0.18}, "net_spin_μB": 0, "structure": "One Sc lies 0.09 Å along the normal and 0.19 Å sideways from a site of W, with 5 Se at 2.57 Å and 6 W at 3.20 (×2), 3.34 (×2) and 3.54 (×2) Å. A site of Se is empty, and around it W–W is 3.27 Å, against 3.29 Å in the perfect sheet. The two sites are 2.52 Å apart."}]}, {"charge": -2, "method": "HSE06", "net_spin_μB": 1, "structure": "One Sc lies 0.08 Å sideways from a site of W, with 5 Se at 2.58 (×2) and 2.64 (×3) Å and 6 W at 3.22, 3.25, 3.29, 3.35, 3.39 and 3.41 Å. A site of Se is empty, and around it W–W is 3.06 Å, against 3.29 Å in the perfect sheet. The two sites are 2.52 Å apart.", "largest_moments_μB": ["W 0.48", "W 0.21", "Sc 0.11", "W -0.08", "W 0.07", "Se 0.06"], "Bader_charges_e": ["Sc +1.64"], "one_electron_levels_in_the_gap_eV": {"HSE06": ["0.05: up, filled, 69% on W, 28% on Se", "0.28: up, filled, 54% on W, 36% on Se, 9% on Sc", "0.35: up, filled, 62% on W, 31% on Se, 7% on Sc", "0.51: up, filled, 54% on W, 35% on Se, 12% on Sc", "0.12: down, filled, 69% on W, 27% on Se", "0.38: down, filled, 61% on W, 32% on Se, 7% on Sc", "0.51: down, filled, 55% on W, 34% on Se, 11% on Sc", "1.22: down, empty, 55% on W, 35% on Se, 10% on Sc"], "r²SCAN+rVV10 with spin–orbit coupling": ["0.15: filled", "0.22: filled", "0.36 (×2): filled", "0.61: empty"]}, "charge_correction_eV": 3.03, "nearest_atoms": ["Sc -0.03 -0.92 -0.10", "Se 1.71 -1.92 1.61", "Se -1.65 -1.93 1.65", "Se -1.68 -1.99 -1.76", "W -1.53 1.93 -0.17", "W 1.54 1.98 -0.20", "Se 1.74 -1.99 -1.73", "Se 0.02 1.00 -1.91", "Se 3.12 0.93 1.52", "Se -3.11 0.95 1.55", "Se 1.59 3.73 1.58", "Se -1.54 3.73 1.57", "W -3.27 -0.96 -0.06", "W -1.63 -3.86 -0.02", "W 1.68 -3.87 -0.02", "W 3.36 -1.02 -0.06"]}], "run_times": ["r²SCAN+rVV10 single point in our DFT code (48 atoms): 18 s on 4 vCPUs (AMD EPYC).", "r²SCAN+rVV10 rough relaxations of the search, up to eight in turn, in our DFT code, 16 runs (47 atoms): 30 to 1,412 s each on 4 vCPUs (AMD EPYC 9755).", "relaxations with a learned potential, and not DFT (47 atoms): 2 s on one shared H100.", "r²SCAN+rVV10 single point in our DFT code, 7 runs (107 to 108 atoms): 36 to 341 s each on 16 vCPUs (AMD EPYC, AMD EPYC 9755).", "r²SCAN+rVV10 relaxation in our DFT code, 11 runs (107 atoms): 95 to 641 s each on 16 vCPUs (AMD EPYC 9755, Intel Xeon 6975P-C).", "HSE06 single point in our DFT code (108 atoms): 14 s on one H200.", "HSE06 relaxation in our DFT code, 13 runs (107 atoms): 14 to 37 s each on one H100.", "HSE06 search for a lower electronic state in our DFT code, 6 runs (107 atoms): 42 to 106 s each on one H100.", "r²SCAN+rVV10 search for a lower electronic state in our DFT code, 7 runs (107 atoms): 467 to 2,065 s each on 16 vCPUs (AMD EPYC 9755, Intel Xeon 6975P-C).", "screened hybrid single point in our DFT code (108 atoms): 24 s on one H100.", "screened hybrid single point with a search for a lower electronic state in our DFT code, 5 runs (107 atoms): 99 to 140 s each on one H100.", "rev-vdW-DF2 single point in our DFT code (108 atoms): 27 s on 16 vCPUs (AMD EPYC).", "rev-vdW-DF2 relaxation with a search for a lower electronic state in our DFT code, 5 runs (107 atoms): 343 to 512 s each on 16 vCPUs (AMD EPYC 9755).", "r²SCAN+rVV10 spin–orbit single point in our DFT code (108 atoms): 14 s on one H100.", "r²SCAN+rVV10 spin–orbit single point with a search for a lower electronic state in our DFT code, 5 runs (107 atoms): 60 to 292 s each on one H100."]}